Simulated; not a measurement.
{"formula": "Y2Rh2In3", "space_group": "C2/m", "property": "relaxed structure and formation energy", "method": {"name": "r²SCAN", "program": "dft", "known_error": "On alloys and other crystals with few anions or none in our tests, it missed measured formation enthalpies by 0.05 eV per atom and volumes by 1.5% on average. Its competing phases and elements may have used any of our builds. Put on one zero, their energies agreed within 0.13 meV per atom in nine of ten, but about one magnetic run in fifty ended in another state."}, "notes": ["A learned potential took the relaxation's first steps, and DFT finished it. No distortion of lower symmetry was looked for, except any that an order of spins or orbitals brings, so the crystal may be unstable against one.", "The hull is built from a list of measured and predicted phases of these elements, in the same method. Most of those were relaxed by a learned potential and then loosely by DFT, which in a few left the potential's cell as it was.", "In our tests the cohesive energies of 22 transition metals missed by 0.4 eV per atom on average, and a compound carries its elements' errors in proportion.", "The states at the Fermi level are averaged over about 0.1 eV.", "A label such as In1 counts that element's sites, in the structure's order.", "The formation energy is relative to hcp Y (ferromagnetic in r²SCAN, unlike the real metal; the moments lower that metal by about 40 meV per Y atom), fcc Rh and tetragonal In.", "Our list of phases has no other structure of this formula, so none was compared."], "structure": {"cell": {"a": 10.06, "b": 4.388, "c": 7.36, "beta": 111.71}, "sites": [["Y", "4i", 0.3524, 0, 0.2108], ["Rh", "4i", 0.3581, 0, 0.8064], ["In", "2a", 0, 0, 0], ["In", "4i", 0.1327, 0, 0.449]], "relaxed_in": "r²SCAN", "before_relaxation": {"source": "a calculated one from the Alexandria database", "space_group": "C2/m", "cell": {"a": 10.094, "b": 4.416, "c": 7.404, "beta": 111.4}, "sites": [["Y", "4i", 0.3521, 0, 0.2096], ["Rh", "4i", 0.3563, 0, 0.8064], ["In", "2a", 0, 0, 0], ["In", "4i", 0.1315, 0, 0.4483]]}}, "values": {"formation_energy_eV_per_atom": -0.751, "energy_above_hull_meV_per_atom": 24, "cohesive_energy_eV_per_atom": 4.51, "band_gap_eV": 0.0, "states_at_fermi_level_per_eV_per_atom": 0.47, "unenhanced_sommerfeld_coefficient_mJ_per_K2_per_mol_of_atoms": 1.1, "density_g_per_cm3": 8.01, "volume_Å3_per_atom": 21.56, "magnetic_order": "none", "dimensions_of_bonding": 3, "is_polar": false, "nearest_neighbours_Å": {"Rh–In": 2.72, "Y–Rh": 2.96}, "neighbours": {"Y": "4 Rh (1 at 2.96, 1 at 3.00 and 2 at 3.02 Å) and 8 In at 3.29 to 3.49 Å", "Rh": "5 In (2 at 2.72, 1 at 2.77 and 2 at 2.91 Å), 4 Y (1 at 2.96, 1 at 3.00 and 2 at 3.02 Å) and 1 Rh at 3.20 Å", "In1": "4 Rh at 2.72 Å, 2 In at 3.07 Å and 6 Y (2 at 3.30 and 4 at 3.34 Å) [distorted icosahedron]", "In2": "3 Rh (1 at 2.77 and 2 at 2.91 Å), 4 In (1 at 3.03, 1 at 3.07 and 2 at 3.10 Å) and 5 Y (3 at 3.29 and 2 at 3.49 Å) [distorted cuboctahedron]"}, "shortest_distances_of_other_pairs_Å": {"Y–Y": 3.74}, "lowest_mixture_of_other_formulas": [{"formula": "YRhIn2", "space_group": "Cmcm", "share_of_atoms": 0.571, "formation_energy_eV_per_atom": -0.726, "structure_is_by_analogy": true}, {"formula": "YRhIn", "space_group": "Pnma", "share_of_atoms": 0.429, "formation_energy_eV_per_atom": -0.839, "structure_is_by_analogy": true}], "energy_above_that_mixture_meV_per_atom": 24}, "notes_on_the_results": {"notes": ["The relaxed crystal is itself among the listed phases, one from Alexandria.", "No lower state came from starting with parallel or opposed spins."]}, "run_times": {"relaxation_and_ground_state": ["The learned potential PET-MAD, first guess at the structure, which DFT may not use (7 atoms): 17 s on 4 vCPUs (AMD EPYC).", "r²SCAN single point, 9 runs (7 atoms): from 10 s (240 k-points, light settings) to 28 s (240 k-points, spin-polarised, light settings) on 4 vCPUs (AMD EPYC), summing to 2.6 min.", "r²SCAN single point, 4 runs (14 atoms, 120 k-points, spin-polarised, light settings): 13 to 19 s each on 16 vCPUs (AMD EPYC), summing to 61 s.", "r²SCAN relaxation, 2 runs (7 atoms): 11 s (240 k-points, 6 steps) and 19 s (576 k-points, 5 steps) on 16 vCPUs (AMD EPYC).", "r²SCAN single point with band energies (7 atoms, 288 k-points, bands at 424 k-points): 15 s on 16 vCPUs (AMD EPYC).", "Together these used 40 vCPU-minutes."]}}